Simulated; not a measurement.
{"formula": "Na2BaCeF8", "space_group": "I-4m2", "property": "electric field gradients and quadrupole couplings", "method": {"name": "r²SCAN", "program": "dft", "known_error": "In our tests on 74 crystals, 83 quadrupole couplings of various elements lay typically 10% from the measured ones, and within 25% four times in five, though small ones can be far off."}, "notes": ["The gradients are for atoms at rest. Vzz is the tensor's principal value of largest size. A coupling is the size of eQVzz/h, for the isotope's tabulated quadrupole moment Q (Stone, IAEA, INDC(NDS)-0833, 2021). A site's number counts its element's sites in the structure's order.", "Spin–orbit coupling is left out, which can move the gradients at and beside Ce. In our tests it moved some heavy elements' by next to nothing, and Bi's in Bi₂Se₃ by over half.", "The remaining notes are on the crystal's structure and ground state.", "The gap of a halide in r²SCAN is typically 25 to 35% too narrow, by our tests."], "structure": {"cell": {"a": 5.651, "c": 11.584}, "sites": [["Na", "2a", 0, 0, 0], ["Na", "2c", 0, 0.5, 0.25], ["Ba", "2b", 0, 0, 0.5], ["Ce", "2d", 0, 0.5, 0.75], ["F", "16j", 0.227, 0.2594, 0.8631]], "relaxed_in": "r²SCAN", "starting_structure": "a calculated one from the Alexandria database"}, "values": {"sites": {"Na1": {"Vzz_1e21_V_per_m2": -0.58, "asymmetry": 0.0, "Vzz_axis": "along c", "isotope": "23Na", "quadrupole_coupling_size_MHz": 1.46, "highest_NQR_line_MHz": 0.729}, "Na2": {"Vzz_1e21_V_per_m2": 0.42, "asymmetry": 0.0, "Vzz_axis": "along c", "isotope": "23Na", "quadrupole_coupling_size_MHz": 1.06, "highest_NQR_line_MHz": 0.53}, "Ba": {"Vzz_1e21_V_per_m2": -5.99, "asymmetry": 0.0, "isotope": "137Ba", "quadrupole_coupling_size_MHz": 34.2, "highest_NQR_line_MHz": 17.1}, "Ce": {"Vzz_1e21_V_per_m2": 1.87, "asymmetry": 0.0}, "F": {"Vzz_1e21_V_per_m2": 3.95, "asymmetry": 0.2}}}, "ground_state": {"method": "r²SCAN", "program": "dft", "energy_above_hull_meV_per_atom": 28, "magnetic_order": "none"}, "run_times": {"this_property": ["r²SCAN single point with electric field gradients (12 atoms, 200 k-points): 18 s on 4 vCPUs (Intel Xeon)."]}}